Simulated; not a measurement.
{"step": "CHNH2* → NH2* + CH*", "face": "tetragonal MoSi₂(110)", "about": "Part of a network of reactions for the thermal atomic layer deposition of MoSi2 on itself. The slab was cut from the crystal at rev-vdW-DF2's lattice (a = 3.215, c = 7.867 Å), and is 6.8 Å thick, with its lowest 50% of atoms held and Mo and Si outermost. In rev-vdW-DF2 its surface energy is 8% above that of the lowest face that was tried, (112), at chemical potentials midway between those of the film's equilibria with its two neighbouring solids. In rev-vdW-DF2's tests of this slab with Cl, CO and an adatom, a finer k-mesh than the energies' moved an energy of adsorption by up to 0.005 eV (0.2%), a wider cell (where the site was the same) by 0.007 eV (0.3%), and more held layers by 0.04 eV (2.1%), where the percentages are of those energies' mean size. The film is taken to be this form of the crystal, though it may grow in another, or be amorphous.", "method": "Plane-wave PAW DFT in our DFT code. rev-vdW-DF2 made the structures and vibrations, from starts that learned potentials proposed, and r²SCAN+rVV10, optB88-vdW and RPBE are single points on those structures. optB88-vdW is close kin to rev-vdW-DF2, so their agreement shows little, and RPBE has no dispersion, so it binds large fragments too weakly. A star marks what is adsorbed. Each fragment is alone in its cell on a clean face, where a film that grows is crowded and rough. Energies are electronic, with no zero-point energy unless they say so. The slab is Mo28Si56, with its lowest 42 atoms held, in a cell of 1.25 nm² by 22.5 Å, with a dipole correction. Its k-mesh is 2×2 shifted for structures and 3×3 for energies, which are extrapolated from a Gaussian smearing of 0.2 eV. Each energy had a search for lower electronic states. rev-vdW-DF2's also tested for a magnet, and the other methods have spin only where it found one. Wavenumbers are with the slab held still, so by the reduced mass the stretch of a bond to one of its atoms is too low, by up to about half where that atom is much the lighter. Reactants and products are each at their lowest found, and apart, from runs that aren't among those timed here. Atoms count as bonded within 1.22 times the sum of their covalent radii plus 0.1 Å, and hollows of different stacking aren't told apart.", "search": "The learned potential PET-MAD began 18 scans and 40 guesses with the bonds half made, and refined the lowest, which it also tried at 24 other places. Another learned potential climbed from 32 copies of the lowest tops. DFT tried 2 of the lowest paths, and a lower one may exist. Moves between sites and conformers are taken to be faster than the step. One calculator jumped between all these structures, which is the likely cause of any warning on its trajectory's energy.", "known_errors": ["Against 15 barriers of small molecules on Ru, Rh, Ir and NiAl, derived from measurements (three are those of functionals that match molecular beams, one of them RPBE), the mean absolute error was 0.41 eV (46% of the mean size) in rev-vdW-DF2, 0.50 (55%) in r²SCAN+rVV10, 0.35 (39%) in optB88-vdW and 0.16 (18%) in RPBE. On average rev-vdW-DF2 put the 7 from the gas 0.56 eV (77%) too low, the 5 splittings on the surface 0.29 eV (31%) too low and the 3 recombinations 0.28 eV (22%) too high. In rev-vdW-DF2, 29 differences between them of over 0.2 eV (0.87 on average) were 58% off, and 86% had the right sign. So rev-vdW-DF2 missed our pass mark (0.2 eV and 25%, with differences under 50% off and 85% right in sign). RPBE met it. Trends between faces are barely tested. No measured case had a halogen, a precursor or a large ligand, or was on Mo or a silicide.", "A random 162 steps were searched again on PET-MAD alone, about three times as hard and from another seed. In rev-vdW-DF2 its top was over 0.1 eV lower (about 14% of a typical barrier) in 24, and that much higher in 11. Only 10 of the lower ones were converged saddles that lead to the products, and those were at most 0.5 eV lower.", "As a test of the program alone, VASP made r²SCAN+rVV10 single points on the same structures for 1099 steps of smaller fragments without spin. Its barriers differed from our DFT code's by a mean 0.004 eV (0.6% of their mean size), and by at most 0.03."], "outcome": "The top is a saddle that was converged on DFT's forces, with a negative curvature along its mode. DFT relaxations from its two sides gave the structures before and after it. Those could stop at 0.05 eV/Å, so either may be a shelf and no true minimum.", "top_above_the_reactants_eV": {"rev-vdW-DF2": 0.51, "r²SCAN+rVV10": 0.55, "optB88-vdW": 0.48, "RPBE": 0.5, "range": "0.07 eV, 14% of their mean size (0.07 eV without RPBE)"}, "reaction_energy_eV": {"rev-vdW-DF2": -1.42, "r²SCAN+rVV10": -1.6, "optB88-vdW": -1.46, "RPBE": -1.31, "range": "0.29 eV, 20% of their mean size (0.18 eV without RPBE)", "signs": "agree"}, "rates": {"about": "By transition-state theory, at kT/h over the highest in free energy of the top and the two sides, with no tunnelling, diffusion or count of equivalent paths. Where two fragments meet, a constant is per site, and is to be multiplied by both coverages. The adsorbate's atoms vibrate harmonically on a rigid slab, with imaginary modes and those under 50 cm⁻¹ raised to that, which understates the entropy of what is loosely bound.", "°C": [200, 300, 400], "forward": {"rev-vdW-DF2_zero_point_change_to_the_top_eV": -0.1, "rev-vdW-DF2_prefactor_over_the_top_at_300_°C_per_s": "1.2e+13", "log10_rate_constant_per_s": {"rev-vdW-DF2": [8.6, 9.5, 10.1], "r²SCAN+rVV10": [8.1, 9.1, 9.7], "optB88-vdW": [8.9, 9.7, 10.2], "RPBE": [8.6, 9.5, 10.1], "range": [0.8, 0.6, 0.5], "range_without_RPBE": [0.8, 0.6, 0.5]}}, "backward": {"rev-vdW-DF2_zero_point_change_to_the_top_eV": -0.04, "rev-vdW-DF2_prefactor_over_the_top_at_300_°C_per_s": "1.6e+13", "log10_rate_constant_per_s": {"rev-vdW-DF2": [-6.9, -3.3, -0.8], "r²SCAN+rVV10": [-9.3, -5.3, -2.5], "optB88-vdW": [-7.0, -3.5, -0.9], "RPBE": [-5.7, -2.3, 0.0], "range": [3.6, 3.0, 2.5], "range_without_RPBE": [2.4, 2.0, 1.7]}}}, "in_rev-vdW-DF2": {"apart": {"CHNH2*": "C to 2 Si; N to 1 Mo", "CH*": "C to 2 Mo and 2 Si", "NH2*": "N to 1 Mo and 1 Si"}, "along_the_path": {"before": {"eV_against_the_top_on_the_structures_mesh": -0.5, "parting_C1–N3_Å": 1.49, "bonded": "C to 2 Si; N to 1 Mo"}, "top": {"eV_against_the_top_on_the_structures_mesh": 0.0, "parting_C1–N3_Å": 1.95, "bonded": "C to 1 Mo and 2 Si; N to 1 Mo"}, "after": {"eV_against_the_top_on_the_structures_mesh": -1.2, "parting_C1–N3_Å": 2.96, "bonded": "C to 2 Mo and 2 Si; N to 1 Mo"}}, "at_the_top": {"bonds_to_the_slab_Å": {"C1–Si(s)": [1.91, 1.91], "C1–Mo(s)": [2.42], "N3–Mo(s)": [2.11]}, "own_bonds_Å": {"C1–H2": 1.09, "N3–H4": 1.02, "N3–H5": 1.02}, "bader_charge_e": -1.53, "bader_charges_e": {"C1": -1.33, "H2": 0.07, "N3": -0.99, "H4": 0.36, "H5": 0.36}, "work_function_eV": {"clean": 4.45, "with_it": 3.98}, "d_band_centre_of_the_bonded_atoms_when_clean_eV": -0.11, "largest_move_of_a_slab_atom_Å": 0.14, "wavenumbers_cm-1": "439i 138 230 461 477 528 612 673 691 714 980 1492 3025 3364 3468", "structure_Å": "C1 0.00 0.00 1.33; H2 -0.08 -0.43 2.33; N3 0.33 1.76 2.08; H4 -0.50 1.94 2.66; H5 1.15 1.65 2.67; Si(s) 1.27 -0.63 0.05; Si(s) -1.42 -0.12 0.05; Mo(s) 0.38 1.99 -0.01"}}, "run_times": ["a search for a fragment's poses with the learned potential PET-MAD (89 atoms): 203 s on 16 vCPUs (AMD EPYC).", "a search for a step's saddles with the learned potential PET-MAD (89 atoms): 673 s on 16 vCPUs (Intel Xeon).", "rev-vdW-DF2 search for a saddle and its ends in our DFT code, with the learned potential PET-MAD choosing the steps (89 atoms): 1,179 s on 16 vCPUs (Intel Xeon).", "rev-vdW-DF2 relaxation of a slab in our DFT code (84 atoms): 23 s on 16 vCPUs (AMD EPYC).", "rev-vdW-DF2 single point on a slab in our DFT code, with a search for lower electronic states, 3 runs (84 to 89 atoms): 35 to 324 s each on 16 vCPUs (AMD EPYC, Intel Xeon).", "r²SCAN+rVV10 single point on a slab in our DFT code, with a search for lower electronic states, 2 runs (84 to 89 atoms): 251 to 415 s each on 16 vCPUs (Intel Xeon).", "optB88-vdW single point on a slab in our DFT code, with a search for lower electronic states, 2 runs (84 to 89 atoms): 35 to 63 s each on 16 vCPUs (AMD EPYC, Intel Xeon).", "RPBE single point on a slab in our DFT code, with a search for lower electronic states, 2 runs (84 to 89 atoms): 101 to 104 s each on 16 vCPUs (Intel Xeon).", "searches for saddles and their ends with a learned potential, and not DFT (89 atoms): 19 s on one shared H100.", "rev-vdW-DF2 force constants of an adsorbate by finite differences in our DFT code (89 atoms): 369 s on 16 vCPUs (AMD EPYC)."]}